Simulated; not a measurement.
{"formula": "La3AsO6", "space_group": "Cmc2_1", "property": "relaxed structure and formation energy", "method": {"name": "r²SCAN", "program": "dft", "known_error": "On oxides and halides in our tests, it missed measured formation enthalpies by 0.07 eV per atom and volumes by 1% on average. Its competing phases and elements may have used any of our builds. Put on one zero, their energies agreed within 0.13 meV per atom in nine of ten, but about one magnetic run in fifty ended in another state."}, "notes": ["A learned potential took the relaxation's first steps, and DFT finished it. No distortion of lower symmetry was looked for, except any that an order of spins or orbitals brings, so the crystal may be unstable against one.", "The hull is built from a list of measured and predicted phases of these elements, in the same method. Most of those were relaxed by a learned potential and then loosely by DFT, which in a few left the potential's cell as it was.", "A label such as La1 counts that element's sites, in the structure's order.", "The formation energy is relative to double hcp La, black As (not its usual form) and O₂ molecules.", "Our list of phases has no other structure of this formula, so none was compared.", "The gap in r²SCAN is typically 20 to 30% too narrow, by our tests."], "values": {"formation_energy_eV_per_atom": -3.131, "energy_above_hull_meV_per_atom": 43, "cohesive_energy_eV_per_atom": 6.3, "band_gap_eV": 3.54, "gap_is_direct": false, "least_direct_gap_eV": 3.56, "density_g_per_cm3": 5.75, "volume_Å3_per_atom": 16.98, "magnetic_order": "none", "dimensions_of_bonding": 3, "is_polar": true, "nearest_neighbours_Å": {"As–O": 1.79, "La–O": 2.26}, "neighbours": {"La1": "7 O (5 at 2.26 to 2.49 and 2 at 2.83 Å)", "La2": "7 O at 2.31 to 2.92 Å", "As": "3 O (2 at 1.79 and 1 at 1.82 Å) [AsO₃ trigonal pyramid]", "O1": "3 La (1 at 2.26 and 2 at 2.31 Å)", "O2": "1 As at 1.82 Å and 4 La (2 at 2.63 and 2 at 2.92 Å)", "O3": "1 As at 1.79 Å and 3 La (1 at 2.47, 1 at 2.64 and 1 at 2.83 Å)", "O4": "4 La at 2.40 to 2.49 Å"}, "shortest_distances_of_other_pairs_Å": {"La–La": 3.68}, "lowest_mixture_of_other_formulas": [{"formula": "La2O3", "space_group": "P-3m1", "share_of_atoms": 0.5, "formation_energy_eV_per_atom": -3.683, "structure_is_from": "the Materials Project"}, {"formula": "LaAsO3", "space_group": "P2_1/c", "share_of_atoms": 0.5, "formation_energy_eV_per_atom": -2.667, "structure_is_from": "Alexandria"}], "energy_above_that_mixture_meV_per_atom": 43}, "structure": {"cell": {"a": 9.345, "b": 11.714, "c": 6.206}, "sites": [["La", "4a", 0, 0.0998, 0], ["La", "8b", 0.197, 0.3913, 0.0396], ["As", "4a", 0, 0.3267, 0.5965], ["O", "4a", 0, 0.2814, 0.1247], ["O", "4a", 0, 0.4549, 0.7615], ["O", "8b", 0.1455, 0.2498, 0.7169], ["O", "8b", 0.1626, 0.0107, 0.2707]], "relaxed_in": "r²SCAN", "before_relaxation": {"source": "a calculated one from the Alexandria database", "space_group": "Cmc2_1", "cell": {"a": 9.389, "b": 11.788, "c": 6.207}, "sites": [["La", "4a", 0, 0.0997, 0], ["La", "8b", 0.1971, 0.3909, 0.0369], ["As", "4a", 0, 0.3265, 0.593], ["O", "4a", 0, 0.2815, 0.1257], ["O", "4a", 0, 0.4561, 0.7626], ["O", "8b", 0.1477, 0.2489, 0.716], ["O", "8b", 0.1623, 0.0102, 0.2696]]}}, "notes_on_the_results": {"notes": ["Through its 7 O, La1 shares edges with 8 La and 1 As, and corners with 2 La. Through its 7 O, La2 shares a face with 1 La, edges with 5 La and 1 As, and corners with 5 La and 2 As. Through its 3 O, As shares edges with 3 La, and corners with 4 La.", "The relaxed crystal is itself among the listed phases, one from Alexandria.", "No moments survive from a start with parallel spins.", "The band gap is indirect, from a point near k = (0.06, 0.94, 0.37) to a point near k = (0.72, 0, 0.47). At their nearest, the two edges' k-points lie 0.19 Å⁻¹ apart. The least direct gap lies at a point near k = (0.77, 0, 0.42). Here k is in the reciprocal axes of the conventional cell."]}, "run_times": {"relaxation_and_ground_state": ["The learned potential PET-MAD, first guess at the structure, which DFT may not use (20 atoms): 12 s on 4 vCPUs (AMD EPYC).", "r²SCAN single point, 2 runs (20 atoms): 32 s (120 k-points) and 35 s (32 k-points, spin-polarised) on 4 vCPUs (AMD EPYC).", "r²SCAN relaxation (20 atoms, 32 k-points, 7 steps): 14 s on 16 vCPUs (AMD EPYC).", "r²SCAN single point with band energies (20 atoms, 32 k-points, bands at 56 k-points): 22 s on 16 vCPUs (AMD EPYC).", "r²SCAN single point with band energies, 2 runs (20 atoms, 32 k-points): 36 s (bands at 20 k-points) and 44 s (bands at 24 k-points) on 4 vCPUs (AMD EPYC).", "Together these used 20 vCPU-minutes."]}}